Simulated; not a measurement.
{"formula": "La2MoO6", "space_group": "I4_1/acd", "property": "Seebeck coefficient against doping and temperature", "of": {"carriers": "holes"}, "method": {"name": "Boltzmann equation at a constant relaxation time, on r²SCAN's bands with spin–orbit coupling", "program": "The DFT code and BoltzTraP2 26.3.1", "known_error": "In our only tests with gaps over 1 eV in r²SCAN, on three oxides and TiCoSb, whose gaps reach 2.2 eV, it fell short of all 14 measured coefficients, typically by a third. Our checks add no k-points between the lines that a note describes, so a value can occasionally be off by several times what they show, above all where many bands cross near an edge, as in a supercell."}, "notes": ["Each mass is that of one parabolic band with as many holes and the same conductivity or Seebeck coefficient.", "While one sign of carrier conducts, the coefficient depends on how the relaxation time changes with energy, and not on its length. The second set of values has scattering in proportion to the density of states, which in doped crystals missed measurements by more, nearly always falling short, and sometimes had the wrong sign.", "Doping only moves the Fermi level in the static crystal's bands, which is crude at 10²¹ per cm³. Phonon drag and polarons are left out, and whether the crystal can be so doped or so heated isn't calculated.", "The remaining notes are on the crystal's structure and ground state.", "In a wide-gap oxide of Ti, V, Nb, Ta, Mo or W, the gap in r²SCAN is typically 0 to 15% below the measured edge of absorption, by our tests."], "caution": "Some of these results are doubtful; see the notes after them.", "values": {"net_doping_per_cm3": [1e+18, 1e+19, 1e+20, 1e+21], "seebeck_coefficient_microvolt_per_K": {"300 K": [758, 559, 362, 168], "600 K": [811, 612, 414, 214], "900 K": [835, 636, 438, 238]}, "seebeck_coefficient_with_scattering_by_density_of_states_microvolt_per_K": {"300 K": [723, 524, 328, 142], "600 K": [794, 595, 397, 201], "900 K": [830, 632, 434, 236]}, "seebeck_coefficient_by_axis_microvolt_per_K": {"a": {"300 K": [758, 560, 362, 168], "600 K": [811, 612, 414, 214], "900 K": [835, 636, 438, 238]}, "c": {"300 K": [null, null, null, null], "600 K": [null, null, null, null], "900 K": [null, null, null, null]}}, "conductivity_over_relaxation_time_1e18_per_ohm_m_s": {"300 K": [0.0097, 0.097, 0.96, 9.1], "600 K": [0.0076, 0.076, 0.76, 7.2], "900 K": [0.0061, 0.061, 0.61, 5.8]}, "conductivity_over_relaxation_time_by_axis_1e18_per_ohm_m_s": {"a": {"300 K": [0.014, 0.14, 1.4, 14], "600 K": [0.011, 0.11, 1.1, 11], "900 K": [0.0091, 0.091, 0.9, 8.6]}, "c": {"300 K": [null, null, null, null], "600 K": [null, null, null, null], "900 K": [null, null, null, null]}}, "fermi_level_below_the_valence_band_top_eV": {"300 K": [-0.17, -0.11, -0.05, 0.02], "600 K": [-0.39, -0.27, -0.15, -0.02], "900 K": [-0.62, -0.44, -0.27, -0.08]}, "conductivity_mass_in_electron_masses": {"300 K": [2.9, 2.9, 2.9, 3.1], "600 K": [3.7, 3.7, 3.7, 3.9], "900 K": [4.6, 4.6, 4.7, 4.9]}, "seebeck_mass_in_electron_masses": {"300 K": [7.7, 7.7, 7.7, 7.2], "600 K": [5.8, 5.8, 5.8, 5.4], "900 K": [4.7, 4.7, 4.7, 4.4]}, "highest_power_factor_over_relaxation_time_1e10_W_per_m_K2_s": {"300 K": 26, "600 K": 33, "900 K": 33}, "doping_at_that_power_factor_per_cm3": {"300 K": 9e+20, "600 K": 1e+21, "900 K": 1e+21}, "seebeck_coefficient_at_that_power_factor_microvolt_per_K": {"300 K": 174, "600 K": 214, "900 K": 238}, "gap_of_these_bands_eV": 3.05}, "structure": {"origin_choice": 2, "cell": {"a": 5.8, "c": 32.116}, "sites": [["La", "16d", 0, 0.25, 0.0385], ["Mo", "8a", 0, 0.25, 0.375], ["O", "16e", 0.2439, 0, 0.25], ["O", "32g", 0.1667, 0.0816, 0.8398]], "relaxed_in": "r²SCAN", "starting_structure": "a calculated one from the Materials Project"}, "ground_state": {"method": "r²SCAN", "program": "dft", "energy_above_hull_meV_per_atom": 0, "magnetic_order": "none"}, "notes_on_the_results": {"notes": ["The bands have a gap of 3.05 eV, against a gap of 3.05 eV without spin–orbit coupling. r²SCAN puts empty f bands too low and filled ones too high, so these results would be unreliable if the narrow f bands of La lay near a band edge, which this calculation doesn't tell.", "The sums count the calculated bands' states within 1.2 eV of the band edges, with BoltzTraP2's limit on the Fermi function's argument (fd._FD_XMAX) set to 60. For the second set, our script finds the mean squared velocity at each energy in bins of 0.005 meV, on up to eight randomly shifted k-meshes.", "BoltzTraP2 interpolated the bands from 232 k-points that symmetry leaves distinct, and misses further points near the edges by about 2 meV. The crystal's lattice planes lie up to 16.1 Å apart, so each k-point near a band edge was put on a line of 16 across the zone, at right angles to those planes. As a check, the sums were repeated with lines of half as many, and with a Fourier series that is smoother from one line to the next, each time with other random shifts. That changes the given tables of Seebeck coefficients and conductivities by 5% or less, with a coefficient's size taken as at least 86 μV/K and at most 500. Any that it changes by over 5%, or doesn't give, is null, as is an axis's coefficient wherever its conductivity is. So is any mass or power factor that rests on one, or itself changes by over 10%, or whose best doping isn't settled.", "The values without an axis are for grains of all orientations side by side. It can conduct under 5% as well along c as it does at best, so the coefficient there is of little use.", "The highest power factor is sought among the dopings of 10¹⁷ to 10²¹ per cm³ that give the coefficient the carriers' own sign, and leave the Fermi level within 0.5 eV of the gap. At 600 and 900 K it is still rising at one of those limits."]}, "run_times": {"this_property": ["r²SCAN+SOC single point with band energies, 4 runs (36 atoms, 25 k-points): from 60 s (bands at 18 k-points) to 24 min (bands at 92 k-points) on 16 vCPUs, summing to 30 min.", "BoltzTraP2, band interpolation and Boltzmann transport, 3 runs (36 atoms, 29 bands): from 24 s (130 irreducible k-points) to 33 s (232 irreducible k-points) on 4 vCPUs (AMD EPYC), summing to 89 s.", "Together these used 8.1 vCPU-hours."]}}